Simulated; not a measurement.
{"formula": "SnBr4", "space_group": "P2_1/c", "property": "spin–orbit splittings at the band edges", "method": {"name": "r²SCAN with spin–orbit coupling", "program": "dft", "known_error": "In our tests on 11 semiconductors with no atom heavier than tellurium, r²SCAN's split-off energies were typically 5% under the measured ones (in Carrier and Wei, arXiv:cond-mat/0403409), while its gaps are usually too narrow, and its spin splittings have had only one test against measurement (Sakano et al., arXiv:1205.3005)."}, "notes": ["The bands, and so the gap, were made self-consistent with spin–orbit coupling, with no atom moved.", "The crystal has an inversion, which with time reversal keeps every level twofold, so no band's spins are split.", "The remaining notes are on the crystal's structure and ground state.", "In a crystal of molecules, the gap in r²SCAN+rVV10 was typically 35 to 45% narrower than by G₀W₀ in our tests.", "With spin–orbit coupling a gap in r²SCAN+rVV10 is usually too narrow, so it needn't be nearer the real one than the gap without."], "caution": "Some of these results are doubtful; see the notes after them.", "values": {"r²SCAN_gap_without_the_coupling_eV": 2.92, "r²SCAN_gap_with_the_coupling_eV": 2.78, "valence_top_at": "Γ", "conduction_bottom_at": "Γ", "valence_spin_splitting_meV": 0, "valence_spin_splitting_coefficient_α_eV_Å": 0, "conduction_spin_splitting_meV": 0, "conduction_spin_splitting_coefficient_α_eV_Å": 0}, "structure": {"cell": {"a": 10.202, "b": 6.887, "c": 10.314, "beta": 101.89}, "sites": [["Sn", "4e", 0.2528, 0.08, 0.1292], ["Br", "4e", 0.0632, 0.5879, 0.6932], ["Br", "4e", 0.187, 0.0842, 0.5676], ["Br", "4e", 0.3126, 0.5907, 0.4409], ["Br", "4e", 0.4445, 0.0767, 0.3178]], "relaxed_in": "r²SCAN+rVV10", "starting_structure": "a measured one from the Crystallography Open Database"}, "ground_state": {"method": "r²SCAN+rVV10", "program": "dft", "energy_above_hull_meV_per_atom": 0, "magnetic_order": "none"}, "notes_on_the_results": {"notes": ["Without the coupling, the valence edge at Γ has three levels within 56 meV. With it, the second pair of levels there lies 32 meV lower than the first, and the third 223 meV lower. The closest fit to one threefold level has a split-off energy of 203 meV. That doesn't count as a value, since without the coupling another level lies only 86 meV beyond them, and may be among those pairs.", "Without the coupling, the conduction edge isn't a threefold level that lies clear of the other bands, so it gets no split-off energy.", "The remaining notes are on the crystal's structure and ground state.", "Its volume ends 9% smaller than in the measured structure from which it began. The calculation leaves out thermal and zero-point expansion."]}, "run_times": {"this_property": ["r²SCAN single point (20 atoms, 18 k-points): 2 s on one H100 GPU.", "r²SCAN single point (20 atoms, 54 k-points): 9 s on 16 vCPUs (AMD EPYC).", "r²SCAN single point with band energies (20 atoms, 18 k-points, bands at 50 k-points): 16 s on 16 vCPUs (AMD EPYC).", "r²SCAN single point with band energies (20 atoms, 18 k-points, bands at 5 k-points): 24 s on 4 vCPUs (Intel Xeon).", "r²SCAN+SOC single point with band energies (20 atoms, 18 k-points, with a search for the band edges over many further k-points): 39 s on 16 vCPUs (Intel Xeon).", "Together these used 19 vCPU-minutes and 2 s of an H100."]}}